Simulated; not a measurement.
{"formula": "Y3Au2Zn", "space_group": "P4/mmm", "property": "relaxed structure and formation energy", "method": {"name": "r²SCAN", "program": "our DFT code", "known_error": "On alloys and other crystals with few anions or none in our tests, it missed measured formation enthalpies by 0.05 eV per atom and volumes by 1.5% on average. Its competing phases and elements may have used any of our builds. Put on one zero, their energies agreed within 0.13 meV per atom in nine of ten, but about one magnetic run in fifty ended in another state."}, "notes": ["A learned potential took the relaxation's first steps, and DFT finished it. No distortion of lower symmetry was looked for, except any that an order of spins or orbitals brings, so the crystal may be unstable against one.", "The values with spin–orbit coupling rest on a further run, with no atom moved. All the others leave it out. In our tests on six compounds, our DFT code and VASP differed by 0.01 eV per atom on average in the coupling's effect on the formation energy.", "The hull is built from a list of measured and predicted phases of these elements, in the same method. Most of those were relaxed by a learned potential and then loosely by DFT, which in a few left the potential's cell as it was.", "In our tests the cohesive energies of 22 transition metals missed by 0.4 eV per atom on average, and a compound carries its elements' errors in proportion.", "The states at the Fermi level are averaged over about 0.1 eV.", "A label such as Y1 counts that element's sites, in the structure's order.", "The formation energy is relative to hcp Y (ferromagnetic in r²SCAN, unlike the real metal; the moments lower that metal by about 40 meV per Y atom), fcc Au and hcp Zn.", "Our list of phases has no other structure of this formula, so none was compared."], "structure": {"cell": {"a": 3.588, "c": 10.663}, "sites": [["Y", "1a", 0, 0, 0], ["Y", "2g", 0, 0, 0.3346], ["Au", "2h", 0.5, 0.5, 0.1719], ["Zn", "1d", 0.5, 0.5, 0.5]], "relaxed_in": "r²SCAN", "before_relaxation": {"source": "a calculated one from the Alexandria database", "space_group": "P4/mmm", "cell": {"a": 3.606, "c": 10.732}, "sites": [["Y", "1a", 0, 0, 0], ["Y", "2g", 0, 0, 0.3359], ["Au", "2h", 0.5, 0.5, 0.1714], ["Zn", "1d", 0.5, 0.5, 0.5]]}}, "values": {"formation_energy_eV_per_atom": -0.746, "energy_above_hull_meV_per_atom": 23, "cohesive_energy_eV_per_atom": 4.19, "band_gap_eV": 0.0, "states_at_fermi_level_per_eV_per_atom": 0.57, "unenhanced_sommerfeld_coefficient_mJ_per_K2_per_mol_of_atoms": 1.34, "density_g_per_cm3": 8.78, "volume_Å3_per_atom": 22.88, "magnetic_order": "none", "formation_energy_with_spin_orbit_eV_per_atom": -0.764, "band_gap_with_spin_orbit_eV": 0.0, "states_at_fermi_level_with_spin_orbit_per_eV_per_atom": 0.59, "dimensions_of_bonding": 3, "is_polar": false, "nearest_neighbours_Å": {"Y–Au": 3.07, "Y–Zn": 3.09}, "neighbours": {"Y1": "8 Au at 3.13 Å and 6 Y (2 at 3.57 and 4 at 3.59 Å)", "Y2": "4 Au at 3.07 Å, 4 Zn at 3.09 Å and 6 Y (1 at 3.53, 1 at 3.57 and 4 at 3.59 Å)", "Au": "8 Y (4 at 3.07 and 4 at 3.13 Å), 1 Zn at 3.50 Å and 5 Au (4 at 3.59 and 1 at 3.67 Å)", "Zn": "8 Y at 3.09 Å"}, "shortest_distances_of_other_pairs_Å": {"Zn–Zn": 3.59}, "lowest_mixture_of_other_formulas": [{"formula": "YAu", "space_group": "Cmcm", "share_of_atoms": 0.5, "formation_energy_eV_per_atom": -0.957, "structure_is_from": "the Materials Project"}, {"formula": "Y2Au", "space_group": "Pnma", "share_of_atoms": 0.25, "formation_energy_eV_per_atom": -0.709, "structure_is_from": "the Materials Project"}, {"formula": "YZn2", "space_group": "Imma", "share_of_atoms": 0.25, "formation_energy_eV_per_atom": -0.453, "structure_is_by_analogy": true}], "energy_above_that_mixture_meV_per_atom": 23}, "notes_on_the_results": {"notes": ["The relaxed crystal is itself among the listed phases, one from Alexandria.", "No lower state came from starting with parallel or opposed spins."]}, "run_times": {"relaxation_and_ground_state": ["The learned potential PET-MAD, first guess at the structure, which DFT may not use (6 atoms): 13 s on 4 vCPUs (AMD EPYC).", "Our DFT code, r²SCAN single point, 12 runs: from 7 s (6 atoms, 256 k-points, light settings) to 22 s (12 atoms, 128 k-points, spin-polarised, light settings) on 4 vCPUs (AMD EPYC), summing to 2.9 min.", "Our DFT code, r²SCAN relaxation (6 atoms, 288 k-points, 4 steps): 15 s on 4 vCPUs (AMD EPYC).", "Our DFT code, r²SCAN relaxation (6 atoms, 600 k-points, 4 steps): 9 s on 16 vCPUs (AMD EPYC).", "Our DFT code, r²SCAN single point with band energies (6 atoms, 324 k-points, bands at 164 k-points): 14 s on 4 vCPUs (AMD EPYC).", "Our DFT code, r²SCAN single point with density of states (6 atoms, 128 k-points, 1,024-point k-mesh for the density of states): 13 s on 4 vCPUs (AMD EPYC).", "Our DFT code, r²SCAN+SOC single point with density of states (6 atoms, 128 k-points, 1,024-point k-mesh for the density of states): 13 s on 16 vCPUs (AMD EPYC).", "Together these used 21 vCPU-minutes."]}}